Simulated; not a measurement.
{"formula": "MnInO3", "space_group": "P6_3cm", "property": "vacancy", "of": {"defect": "In vacancy", "site": ["In", "4b", "1/3", "2/3", 0.2634], "charge": 0}, "method": {"name": "r²SCAN+U (U = 1.7 eV on Mn) supercell, relaxed in a fixed cell", "program": "dft", "known_error": ""}, "notes": ["It is in a ferrimagnetic supercell of 90 atoms that repeats every 10.2 Å.", "In the compound the chemical potential of In is at most its element's, and wherever it is lower, the vacancy costs less by as much.", "Only the neutral defect was calculated, though in a crystal with a gap a charged one may cost less.", "An element's sites are numbered in the order in which the structure lists them.", "The remaining notes are on the crystal's structure and ground state.", "In our tests on oxides, the gap in r²SCAN with a U missed measured ones by 0.5 eV on average, and was about as often too wide as too narrow.", "r²SCAN+U can choose the wrong magnetic order, or give one to a crystal that really has none."], "structure": {"cell": {"a": 5.912, "c": 11.477}, "sites": [["Mn", "6c", 0.3347, 0, 0], ["In", "2a", 0, 0, 0.228], ["In", "4b", "1/3", "2/3", 0.2634], ["O", "2a", 0, 0, 0.026], ["O", "4b", "1/3", "2/3", 0.4831], ["O", "6c", 0.3097, 0, 0.8348], ["O", "6c", 0.3591, 0, 0.1646]], "relaxed_in": "r²SCAN+U (U = 1.7 eV on Mn)", "starting_structure": "a calculated one from the Materials Project"}, "values": {"formation_energy_with_its_atom_put_in_its_element_eV": 7.47, "element_as": "tetragonal In (space group I4/mmm)", "change_of_net_moment_muB": -3.0}, "ground_state": {"method": "r²SCAN+U", "program": "dft", "energy_above_hull_meV_per_atom": 0, "magnetic_order": "ferrimagnetic"}, "notes_on_the_results": {"notes": ["Of the sites that DFT relaxed, the cheapest is In2.", "Relaxing moves the nearest atoms: 7 O by 0.14 to 0.30 Å outwards. The distances that shorten by 0.4 Å or more, to under 3.6 Å, are 1 Mn–O from 3.95 to 3.50 Å and 2 O–O from 3.43 to 2.94 Å.", "The crystal's gap in r²SCAN+U is 1.18 eV, and the vacancy leaves 3.0 empty states in it, about 0.6 eV above the valence band.", "If In's charge in the crystal is +3, as was assumed, its vacancy leaves three holes. A U can hold them on single atoms, so relaxations were started with them on chosen atoms, and with none chosen. In the lowest, they go mainly to 2 Mn at 3.4 Å and 1 Mn at 3.6 Å from the empty site. The moment within those atoms' spheres is 2.6 to 2.7 μB, against 3.3 in the crystal. Of the three starts, one ended in that state. The start on 1 Mn at 3.4 Å, 1 Mn at 3.6 Å and 1 Mn at 4.8 Å ended with them partly on 1 Mn at 3.4 Å, 1 Mn at 3.6 Å and 1 Mn at 4.8 Å, 0.07 eV higher. The start with none chosen ended with them on 1 Mn at 3.4 Å and 2 Mn at 3.6 Å, 0.03 eV higher. No start put a lone hole on a single anion. Other placements may be lower.", "A learned potential (PET-OMat) gave DFT its first guesses, and found no other low minimum by pushing the atoms around this vacancy. Four further starting structures for DFT, on one of the sites, had a new bond between two of the vacancy's anions, or one anion moved into the empty site. Those gave no clearly lower form. Also relaxed: another In2, 0.01 eV higher (its largest move is O's 0.51 Å); In1, 0.02 eV higher (its largest move is O's 0.52 Å); In2 from a starting structure with bonded anions, 1.35 eV higher (its largest move is O's 1.19 Å and its shortest new contact is O–O at 1.46 Å); In2 from a starting structure with bonded anions, 1.37 eV higher; In2 from a starting structure with an anion in the empty site, 3.14 eV higher.", "The remaining notes are on the crystal's structure and ground state.", "The crystal's relaxation began in space group P-3c1 with 30 atoms in the primitive cell, and didn't keep that symmetry."]}, "run_times": {"this_property": ["The learned potential PET-OMat, relaxations of a supercell with a vacancy (89 atoms, 3 defect positions): 81 s on 16 vCPUs (Intel Xeon).", "r²SCAN+U relaxation in a fixed cell, 22 runs (8 k-points, spin-polarised): from 92 s (89 atoms, 9 steps) to 24 min (89 atoms, 16 steps) on 16 vCPUs, summing to 2.9 h.", "r²SCAN+U single point, 5 runs (spin-polarised): from 32 s (30 atoms, 24 k-points) to 4.2 min (89 atoms, 3×3×3 k-mesh) on 16 vCPUs, summing to 8.7 min.", "Together these used 50 vCPU-hours.", "Its runs, timed or not, include those on the perfect crystal, but not any shared ones behind its element's energy."]}}